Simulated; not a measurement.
{"subject": "Diffusion of one Pb adatom on graphene", "series": ["Adatoms on graphene, in which the adatom changes", "Pb adatoms on free-standing monolayers, in which the monolayer changes"], "substrate": "The cell has C₅₀ and one adatom, in 12.27 × 12.27 Å at 60°, and is 15.5 Å high. The sheet is free-standing, with no atom held, and its unstrained r²SCAN+rVV10 lattice constant is 2.455 Å. The clean slab was relaxed in each semilocal method, also from one random shake, which found nothing lower by over 0.02 eV.", "method": {"r²SCAN+rVV10": "Plane-wave PAW in our DFT code, with a cutoff of 450 eV (the middle of a smooth one), 4 × 4 k-points centred on Γ, Gaussian smearing of 0.05 eV extrapolated to zero, and a dipole correction. Spin is collinear, with a free moment. Each site and saddle is converged to 0.03 eV/Å on DFT's own forces, and each saddle's DFT curvature along its path is negative or nearly zero, unless a doubt says otherwise. Forces had an SCF tolerance of 1e-6 eV an atom, which is looser than the default. Each energy had the default, and the program's search for lower electronic states.", "rev-vdW-DF2": "Converged in the same way at its own lattice constant (+0.4%), with a cutoff of 420 eV. Its points began at r²SCAN+rVV10's, and it had no search of its own for other sites or paths.", "PBEsol": "Converged in the same way at its own lattice constant (+0.2%), with a cutoff of 420 eV. r²SCAN+rVV10's points didn't give its barriers, so it had a search of its own, from those paths.", "search": "The learned potential PET-MAD-S v1.6.0, corrected to this case's 15 r²SCAN+rVV10 points, proposed the structures. From 4 unlike places it found 1 site and traced 1 path between sites. Exchange with the surface's atoms isn't covered. Every energy here is DFT's, but which sites a saddle joins, and the stability of each point in other directions, rest on that corrected potential.", "left_out": "The energies have no zero-point or thermal part, and no spin–orbit coupling. The cell is neutral, and the surface has no defects but those named."}, "known_errors": ["Against 87 measured barriers on flat faces, mostly of metals, r²SCAN+rVV10's median error is 26% (0.08 eV), more often too high than too low, which misses our mark of 20%. Between cases that share an adatom or a substrate and differ by over 0.1 eV, it has the right order in 169 of 186 pairs, with a mean error of 47% of the mean difference. The measurements have errors too, and those of different laboratories sometimes differ severalfold. Only 9 of them aren't on metals (Ge(001), Si(001), TiO2(110), graphene), and there the median error is 31% (0.09 eV), or 26% in PBEsol.", "Against 26 measured adsorption energies of metal atoms, nearly all on metals, r²SCAN+rVV10's median error is 26% (0.53 eV; always guessing the measured median gives 15%), and it binds too strongly in 21. That misses our mark of 10%.", "A harder search from other starts, begun on another potential, was made for 10 random cases of this sort. It changed 1 of 8 barriers by over 0.03 eV (+0.03 eV), and 1 more had a value in only one of the searches. Rearranged structures are only met by chance, and it met one over 0.1 eV below the usual search's lowest in none of those cases. In one its lowest site was 0.4 eV (15%) higher.", "In 5 random cases on sheets, a wider cell changed barriers by a mean of 0.01 eV (2% of their mean size) and at most 0.02 eV, and adsorption energies by a mean of 0.03 eV (1% of their mean size) and at most 0.08 eV. In 1 case the larger cell gave no barrier."], "meanings": "An adsorption energy is from the clean slab and the free atom, and is negative where the atom binds. A barrier for hopping is the highest saddle on the lowest route that was found from the adatom's lowest site to a copy of it, less that site's energy. A structure counts as rearranged, and not as a site, if an atom of the slab has left its place, or if the adatom lies over 2 Å below where it would touch the slab from above (by covalent radii).", "energies_eV": {"barrier for hopping, in the easiest direction": {"r²SCAN+rVV10": 0.012, "rev-vdW-DF2": 0.006, "PBEsol": 0.002}, "adsorption energy": {"r²SCAN+rVV10": -0.469, "rev-vdW-DF2": -0.493, "PBEsol": -0.425}}, "agreement_between_methods": ["The barrier for hopping spans 0.010 eV among these 3 methods.", "The adsorption energy spans 0.068 eV among these 3 methods, or 15% of their mean size.", "They agree on the sign of each energy that more than one of them gives."], "second_code": "r²SCAN+rVV10 single points in VASP, on our DFT code's structures in that functional, at 600 eV and with its own PAW datasets, put the barrier for hopping in the easiest direction at 0.012 eV. That is +0.000 eV (+4%) from our DFT code's, and VASP's largest force on a free atom is 0.02 eV/Å.", "rates_per_second": {"about": "At 25, 100, 250 and 400 °C, for crossing one copy of that saddle from the site that its barrier counts from, by transition-state theory with no tunnelling or recrossing. Every method takes r²SCAN+rVV10's prefactors, which treat the adatom alone, on a held slab, as a quantum harmonic oscillator. The prefactors haven't been checked against measurements, and an error of 0.1 eV in a barrier changes a rate 49-fold at 25 °C and 5.6-fold at 400 °C.", "hopping, in the easiest direction": {"prefactor": "2.9e11, 2.9e11, 2.9e11, 2.9e11 (from vibrations of 0.4, 0.4 and 1.4 THz at the site, and 0.6 and 1.3 THz across the saddle)", "note": "The barrier is under 3 kT from 25 °C in r²SCAN+rVV10, rev-vdW-DF2 and PBEsol. The motion is then no longer by separate hops, and the rate is only a scale.", "r²SCAN+rVV10": "1.8e11, 2.0e11, 2.2e11, 2.3e11", "rev-vdW-DF2": "2.3e11, 2.4e11, 2.5e11, 2.6e11", "PBEsol": "2.6e11, 2.7e11, 2.7e11, 2.8e11", "fastest_over_slowest": "1.5, 1.4, 1.2, 1.2"}}, "routes_in_r²SCAN+rVV10": {"barrier for hopping, in the easiest direction": "Routes of this height span the whole plane. On the corrected potential one of them has 2 moves, of 1.4 and 1.4 Å, and advances by (-2.5, 0.0) Å."}, "sites_and_saddles_in_r²SCAN+rVV10": {"lowest site": {"place": "the site above C", "nearest_neighbours_A": "1 C at 2.86, 1 C at 3.20, 2 C at 3.21", "height_over_the_clean_slab's_outermost_atom_A": 2.9, "most_displaced_atom_of_the_slab": "C, by 0.04 Å", "adatom's_Bader_charge_e": 0.14, "adatom's_Hirshfeld_moment_muB": 1.62, "cell's_moment_muB": 1.97, "change_in_the_work_function_eV": -0.37, "atoms_around_the_adatom_A": "Pb 0.00 0.00 0.00; C 0.00 0.02 -2.86; C 0.00 -1.41 -2.87; C -1.23 0.73 -2.87; C 1.24 0.73 -2.87; C -1.23 -2.11 -2.90; C 1.23 -2.11 -2.90; C -2.46 0.02 -2.90; C 2.46 0.02 -2.90; C -1.23 2.15 -2.90; C 1.23 2.15 -2.90; C -2.45 -1.40 -2.90; C 2.46 -1.40 -2.90; C 0.00 2.85 -2.90"}, "saddle of the hop": {"energy_over_the_lowest_site_eV": 0.012, "place": "a bond's middle", "nearest_neighbours_A": "1 C at 2.94, 1 C at 2.96, 1 C at 3.43, 1 C at 3.44, 1 C at 3.45, 1 C at 3.46", "height_over_the_clean_slab's_outermost_atom_A": 2.9, "most_displaced_atom_of_the_slab": "C, by 0.04 Å", "adatom's_Bader_charge_e": 0.14, "adatom's_Hirshfeld_moment_muB": 1.61, "cell's_moment_muB": 1.96, "change_in_the_work_function_eV": -0.4, "adatom's_rough_share_of_the_motion_along_the_path": 0.97, "atoms_around_the_adatom_A": "Pb 0.00 0.00 0.00; C 0.02 -0.68 -2.86; C 0.02 0.75 -2.86; C -1.22 -1.39 -2.89; C 1.25 -1.39 -2.88; C -1.22 1.45 -2.89; C 1.25 1.45 -2.89; C -2.44 -0.68 -2.91; C -2.44 0.74 -2.91; C 2.47 -0.68 -2.91; C 2.47 0.74 -2.91"}}, "in_the_other_searches": {"PBEsol": {"lowest site": {"place": "a bond's middle", "nearest_neighbours_A": "1 C at 2.72, 1 C at 2.75, 2 C at 3.26", "size_of_the_adatom's_moment_muB": 1.33}, "saddle of the easiest hop": {"place": "the site above C", "nearest_neighbours_A": "1 C at 2.68, 1 C at 3.01, 1 C at 3.03, 1 C at 3.11", "size_of_the_adatom's_moment_muB": 1.39}}}, "clean_surface": {"work_function_eV": {"r²SCAN+rVV10": 4.27, "rev-vdW-DF2": 4.4, "PBEsol": 4.31}}, "free_atom": {"moment_muB": {"r²SCAN+rVV10": 2.0, "rev-vdW-DF2": 2.0, "PBEsol": 2.0}, "has_fractional_occupations_in": ["rev-vdW-DF2", "PBEsol"]}, "run_times": ["r²SCAN+rVV10 scan of a sheet's lattice constant in our DFT code (2 atoms): 6 s on 8 vCPUs (AMD EPYC).", "r²SCAN+rVV10 relaxation of a clean slab in our DFT code (50 atoms): 67 s on 16 vCPUs (AMD EPYC).", "search for sites and paths on the learned potential PET-MAD-S v1.6.0 (51 atoms): 41 s on 8 vCPUs (Intel Xeon).", "r²SCAN+rVV10 single points that steer the search in our DFT code, 5 runs (51 atoms): 125 to 878 s each on 16 vCPUs (AMD EPYC, Intel Xeon).", "search for sites and paths on the learned potential PET-MAD-S v1.6.0, corrected to the DFT points so far, 6 runs (51 atoms): 75 to 139 s each on 8 vCPUs (AMD EPYC).", "r²SCAN+rVV10 points that settle a minimum, and its search for lower states, in our DFT code (51 atoms): 230 s on 16 vCPUs (AMD EPYC).", "r²SCAN+rVV10 points that settle a saddle, and its search for lower states, in our DFT code (51 atoms): 334 s on 16 vCPUs (Intel Xeon).", "r²SCAN+rVV10 single point of a clean slab, with the search for lower states, in our DFT code (50 atoms): 53 s on 16 vCPUs (AMD EPYC).", "r²SCAN+rVV10 states of a free atom in our DFT code (1 atoms): 122 s on 8 vCPUs (AMD EPYC).", "r²SCAN+rVV10 single points for the adatom's vibrations in our DFT code, 2 runs (51 atoms): 223 to 303 s each on 16 vCPUs (AMD EPYC, Intel Xeon).", "rev-vdW-DF2 scan of a sheet's lattice constant in our DFT code (2 atoms): 8 s on 8 vCPUs (AMD EPYC).", "rev-vdW-DF2 relaxation of a clean slab in our DFT code, 2 runs (50 atoms): 6 to 47 s each on 16 vCPUs (AMD EPYC).", "rev-vdW-DF2 single point of a clean slab, with the search for lower states, in our DFT code (50 atoms): 43 s on 16 vCPUs (AMD EPYC).", "rev-vdW-DF2 states of a free atom in our DFT code (1 atoms): 44 s on 8 vCPUs (AMD EPYC).", "rev-vdW-DF2 points that settle a minimum, and its search for lower states, in our DFT code (51 atoms): 223 s on 16 vCPUs (AMD EPYC).", "rev-vdW-DF2 points that settle a saddle, and its search for lower states, in our DFT code (51 atoms): 219 s on 16 vCPUs (Intel Xeon).", "PBEsol scan of a sheet's lattice constant in our DFT code (2 atoms): 5 s on 8 vCPUs (AMD EPYC).", "PBEsol relaxation of a clean slab in our DFT code, 2 runs (50 atoms): 5 to 38 s each on 16 vCPUs (AMD EPYC).", "PBEsol single point of a clean slab, with the search for lower states, in our DFT code (50 atoms): 46 s on 16 vCPUs (AMD EPYC).", "PBEsol states of a free atom in our DFT code (1 atoms): 67 s on 8 vCPUs (AMD EPYC).", "PBEsol points that settle a minimum, and its search for lower states, in our DFT code, 2 runs (51 atoms): 167 to 290 s each on 16 vCPUs (Intel Xeon).", "PBEsol points that settle a saddle, and its search for lower states, in our DFT code, 2 runs (51 atoms): 172 to 198 s each on 16 vCPUs (AMD EPYC).", "PBEsol single points that steer the search in our DFT code (51 atoms): 125 s on 16 vCPUs (AMD EPYC 9755)."]}